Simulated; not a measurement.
{"series": "Capture at the levels of F_N–Mn_Ga in wurtzite GaN", "what_changes": "the charge", "about": "These values are gathered from the members' own records, and the series may have further members that aren't given here. A pair of members is compared in the methods that have both. The methods disagree on it if two put it in opposite orders, each by more than any stated margin, and it's otherwise too close to tell if one is within that margin. Signs are counted likewise. A percentage is null where the mean size is within the margin. Agreement between methods doesn't show that they're right.", "quantities": [{"quantity": "the level above the valence band, in eV", "methods_and_checks": ["DFT, in supercells of 120 to 224 sites, with the screened hybrid HSE06, r²SCAN with 1/ε∞ of exact exchange (DD-r²SCAN), the middle-range hybrid HISS and plain r²SCAN. Each has its own band edges and its own curves, along the line between the two charges' minima. A small v is a vacancy. HSE06's levels passed their lab check, missing 55 measured ones, mostly in Si, Ge and GaN, by 0.13 eV on average (10% of the gap), while HISS's and r²SCAN's failed it. HSE06's differences within a host missed by 0.14 eV, nearly their own mean size, its only three in oxides were about 0.4 eV too shallow, and no gate oxide or silicon nitride was checked."], "members": [{"member": "(+2/+1)", "HSE06": 0.72, "DD-r²SCAN": 0.86, "HISS": 0.77, "r²SCAN": 0.55}, {"member": "(0/-1)", "note": "0 is never the stable charge. Its own record has further notes. In F_N–Mn_Ga(-1), F has left its site.", "HSE06": 2.91, "DD-r²SCAN": 3.19, "HISS": 3.43, "r²SCAN": 2.35}], "agreement": {"margin": 0.03, "all methods": {"on_each_member's_sign": {"disagree": 0}, "on_each_pair's_order": {"disagree": 0}}, "DD-r²SCAN against HSE06": {"on_each_member's_sign": {"disagree": 0}, "on_each_pair's_order": {"disagree": 0}, "mean_difference": 0.21, "mean_absolute_difference_as_percent_of_the_mean_size": 11.6, "mean_absolute_difference_in_changes_between_members_as_percent_of_their_mean_size": 6.4}, "HISS against HSE06": {"on_each_member's_sign": {"disagree": 0}, "on_each_pair's_order": {"disagree": 0}, "mean_difference": 0.285, "mean_absolute_difference_as_percent_of_the_mean_size": 15.7, "mean_absolute_difference_in_changes_between_members_as_percent_of_their_mean_size": 21.5}, "r²SCAN against HSE06": {"on_each_member's_sign": {"disagree": 0}, "on_each_pair's_order": {"disagree": 0}, "mean_difference": -0.365, "mean_absolute_difference_as_percent_of_the_mean_size": 20.1, "mean_absolute_difference_in_changes_between_members_as_percent_of_their_mean_size": 17.8}}}, {"quantity": "the mean of the two charges' relaxation energies, in eV", "methods_and_checks": ["DFT, in supercells of 120 to 224 sites, with the screened hybrid HSE06, r²SCAN with 1/ε∞ of exact exchange (DD-r²SCAN), the middle-range hybrid HISS and plain r²SCAN. Each has its own band edges and its own curves, along the line between the two charges' minima. A small v is a vacancy. These missed their lab check: 20 in HSE06, mostly in GaN, were too large by 0.17 eV on average (53% of their mean), as an offset and not a factor, though changes within a host were good to 28%."], "members": [{"member": "(+2/+1)", "HSE06": 0.74, "DD-r²SCAN": 0.73, "HISS": 0.81, "r²SCAN": 0.65}, {"member": "(0/-1)", "note": "0 is never the stable charge. Its own record has further notes. In F_N–Mn_Ga(-1), F has left its site. HSE06's, DD-r²SCAN's and r²SCAN's rest on an extended curve.", "HSE06": 1.12, "DD-r²SCAN": 1.16, "HISS": 1.27}]}, {"quantity": "the classical barrier to capturing an electron, in eV, where the level is in the gap and the curves give one under 2.5", "methods_and_checks": ["DFT, in supercells of 120 to 224 sites, with the screened hybrid HSE06, r²SCAN with 1/ε∞ of exact exchange (DD-r²SCAN), the middle-range hybrid HISS and plain r²SCAN. Each has its own band edges and its own curves, along the line between the two charges' minima. A small v is a vacancy. These missed their lab check: half of 16 in HSE06 were 0.12 to 2.3 eV where the measured activation energy is under 0.09, so a high one doesn't show that the real capture is slow."], "members": [{"member": "(+2/+1)", "note": "HSE06's and r²SCAN's rest on an extended curve."}, {"member": "(0/-1)", "note": "0 is never the stable charge. Its own record has further notes. In F_N–Mn_Ga(-1), F has left its site.", "DD-r²SCAN": 0.09, "HISS": 0.08}]}, {"quantity": "the classical barrier to capturing a hole, in eV, where the level is in the gap and the curves give one under 2.5", "methods_and_checks": ["DFT, in supercells of 120 to 224 sites, with the screened hybrid HSE06, r²SCAN with 1/ε∞ of exact exchange (DD-r²SCAN), the middle-range hybrid HISS and plain r²SCAN. Each has its own band edges and its own curves, along the line between the two charges' minima. A small v is a vacancy. These missed their lab check: half of 16 in HSE06 were 0.12 to 2.3 eV where the measured activation energy is under 0.09, so a high one doesn't show that the real capture is slow."], "members": [{"member": "(+2/+1)", "note": "DD-r²SCAN's and HISS's rest on an extended curve.", "HSE06": 0.0, "DD-r²SCAN": 0.02, "HISS": 0.0, "r²SCAN": 0.0}, {"member": "(0/-1)", "note": "0 is never the stable charge. Its own record has further notes. In F_N–Mn_Ga(-1), F has left its site. HSE06's is 0.9 to 1.5, by where the extension begins. HISS's rests on an extended curve. In HSE06 the range of the hole's barrier includes an extension from a point at which two orbitals seem to mix, which tends to be too high."}]}]}